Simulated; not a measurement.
{"formula": "Sr2CaRhO6", "space_group": "P2_1/c", "property": "orbital make-up of the electronic states", "method": {"name": "r²SCAN, with Löwdin's projections of the states", "program": "our DFT code", "known_error": "In our tests on 61 crystals, our DFT code and VASP agreed within 0.05 eV on a centre and 1 point on a share nine times in ten, but another choice of orbitals often changes a share by 10 to 60% of itself, and typically moves a centre by 0.1 eV, or by 0.3 for an early metal's d and 0.7 for a metal's p."}, "notes": ["Our DFT code projects the states on free atoms' orbitals, made orthogonal by Löwdin's method, and our own script averages over energy, so counts and shares are approximate.", "A shell's centre is the mean energy of the middle 80% of its filled states, over all its element's atoms, and its marks are the means around their 10% and 90% points. Its count includes its share of the bonds, so a formally empty shell has one too.", "What a shell has below the lowest energy that is counted, as in the 2s bands of N, O and F, is left out, so its count can be short.", "Energies are from the valence-band top, and states are counted down to −12 eV. A shell may have gaps between its marks, so its centre is a mean and needn't be a level. Weight in a distant band can pull a mark far out, and the centre too.", "The shares of the highest filled and the lowest empty state are means over any states that are degenerate with them. Those within 0.3 eV can differ, since a flatter band nearby can outweigh that state.", "The rest of the states lies in shells that aren't named, such as most elements' outer s, or in no orbital, as between the atoms. Most metals' empty p shells aren't projected on, so their neighbours' counts and shares take in part of that weight.", "The empty d shells of Sr and Ca are projected on for the shares, and not for the counts.", "The d shells of Sr and Ca are wide enough to take in part of the neighbours' states, so their weight in the filled states can be too high.", "The remaining notes are on the crystal's structure and ground state.", "r²SCAN can choose the wrong magnetic order, or give one to a crystal that really has none."], "caution": "The crystal's structure or ground state is in some doubt; see the notes after the results.", "structure": {"cell": {"a": 5.735, "b": 5.843, "c": 9.931, "beta": 124.85}, "sites": [["Sr", "4e", 0.26, 0.045, 0.75], ["Ca", "2a", 0, 0, 0], ["Rh", "2d", 0.5, 0, 0.5], ["O", "4e", 0.1938, 0.0223, 0.2718], ["O", "4e", 0.2701, 0.6895, 0.0391], ["O", "4e", 0.3582, 0.2306, 0.0441]], "relaxed_in": "r²SCAN", "starting_structure": "a calculated one from the Alexandria database"}, "values": {"filled_shells": {"Rh 4d": {"electrons_per_atom": 6.4, "centre_eV": -4.73, "lower_mark_eV": -5.6, "upper_mark_eV": -0.9}, "O 2p": {"electrons_per_atom": 5.1, "centre_eV": -1.79, "lower_mark_eV": -4.7, "upper_mark_eV": -0.4}}, "shares_within_0.3_eV_of_the_valence_band_top_percent": {"O 2p": 83, "Rh 4d": 11, "Sr 4d": 2, "Ca 3d": 1, "the rest": 2}, "shares_within_0.3_eV_of_the_conduction_band_bottom_percent": {"Rh 4d": 47, "O 2p": 43, "Ca 3d": 4, "Sr 4d": 3, "the rest": 3}, "shares_of_the_highest_filled_state_percent": {"O 2p": 91, "Rh 4d": 6, "Sr 4d": 2, "the rest": 2}, "shares_of_the_lowest_empty_state_percent": {"Rh 4d": 50, "O 2p": 36, "Ca 3d": 6, "Sr 4d": 4, "the rest": 3}}, "ground_state": {"method": "r²SCAN", "program": "our DFT code", "energy_above_hull_meV_per_atom": 0, "magnetic_order": "antiferromagnetic"}, "notes_on_the_results": {"notes": ["The remaining notes are on the crystal's structure and ground state.", "Without a U, the gap in r²SCAN of a compound with moments on an open d shell can be several times too narrow.", "The ground state leaves out spin–orbit coupling, which is strong on Rh, and can change or remove the moments, and with them the order and any gap."]}, "run_times": {"this_property": ["Our DFT code, r²SCAN single point with density of states, 2 runs (20 atoms, 100 k-points, 700-point k-mesh for the density of states, spin-polarised): 2.5 to 2.7 min each on 16 vCPUs (AMD EPYC).", "Of these, the runs added for the analysis of the shells (methods run: r²SCAN) used 43 vCPU-minutes.", "Of these, the runs added for the analysis of the band edges (methods run: r²SCAN) used 41 vCPU-minutes.", "A calculation may also rest on runs that weren't added for it."]}}